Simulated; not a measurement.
{"formula": "Mg3Sn4", "space_group": "R-3m", "property": "Mössbauer parameters", "of": {"nucleus": "119Sn"}, "method": {"name": "r²SCAN", "program": "dft", "known_error": "In our tests its isomer shifts missed 27 measured ones by 0.12 mm/s on average, and its splittings were typically a quarter off, and too large for tin(II)."}, "notes": ["The parameters are for atoms at rest. Velocities are for the γ ray of 23.87 keV. The splitting has the sign of eQVzz, for the excited level's tabulated quadrupole moment Q of −132 mb (Stone, IAEA, INDC(NDS)-0833, 2021). A site's number counts its element's sites in the structure's order.", "The isomer shift is against CaSnO₃ or SnO₂, from the density at the nucleus by a straight line that is fitted to the measured shifts of 27 sites. How well it ranks similar crystals hasn't been tested.", "Spin–orbit coupling is left out, which can move the gradients at and beside Sn. In our tests it moved some heavy elements' by next to nothing, and Bi's in Bi₂Se₃ by over half.", "The remaining notes are on the crystal's structure and ground state.", "r²SCAN puts grey tin, the reference for Sn, about 0.1 eV per atom too far below white tin, the metal (against the real difference in Mehl et al., arXiv:2010.07168). So a metal's formation energy can be about 0.1 eV too high for each Sn atom, as our fit to measured intermetallics also finds, with a wide scatter. That changes its energy above the hull only where elemental Sn is a competing phase."], "values": {"sites": {"Sn1": {"isomer_shift_mm_per_s": 2.67, "quadrupole_splitting_mm_per_s": 0.49, "Vzz_1e21_V_per_m2": -5.88, "asymmetry": 0, "Vzz_axis": "along c (towards a neighbouring Mg)"}, "Sn2": {"isomer_shift_mm_per_s": 2.55, "quadrupole_splitting_mm_per_s": -0.39, "Vzz_1e21_V_per_m2": 4.65, "asymmetry": 0, "Vzz_axis": "along c (towards a neighbouring Mg)"}}, "mean_isomer_shift_mm_per_s": 2.61}, "structure": {"cell": {"a": 5.028, "c": 24.267}, "sites": [["Mg", "3a", 0, 0, 0], ["Mg", "6c", 0, 0, 0.2526], ["Sn", "6c", 0, 0, 0.1296], ["Sn", "6c", 0, 0, 0.3803]], "relaxed_in": "r²SCAN", "starting_structure": "a calculated one from the Alexandria database"}, "ground_state": {"method": "r²SCAN", "program": "dft", "energy_above_hull_meV_per_atom": 153, "magnetic_order": "none"}, "notes_on_the_results": {"notes": ["By Löwdin's projections, Sn1's valence shell holds 1.78 s and 2.92 p electrons, of which the p orbital along the axis of Vzz holds 1.07 electrons, and the two across it 0.93 each on average; Sn2's valence shell holds 1.80 s and 3.28 p electrons, of which the p orbital along the axis of Vzz holds 1.01 electrons, and the two across it 1.13 each on average. These counts move charge from anions to cations, so they compare only between sites with like neighbours, and to about 0.03 electron. In our tests an imbalance of under 0.2 electron followed the gradient poorly. In a few test crystals an s electron was worth about +3.6 mm/s of shift, and a p electron −0.4."]}, "run_times": {"this_property": ["r²SCAN single point with electric field gradients, 2 runs (7 atoms): 7 s (1,323 k-points) and 11 s (2,560 k-points) on 16 vCPUs (AMD EPYC).", "r²SCAN single point (7 atoms, 500 k-points): 14 s on 4 vCPUs (AMD EPYC).", "Together these used 5.7 vCPU-minutes."]}}